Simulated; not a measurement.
{"formula": "Mn2Pt9In", "space_group": "P4/mmm", "property": "magnetic moments under pressure", "method": {"name": "r²SCAN, from cells of slightly less and more volume with the shape and atoms relaxed, at 0 K", "program": "dft", "known_error": "In our tests of r²SCAN on three strongly magnetic metals, the net moment's fall with pressure was within 12% of the measured one in two of them, but three times too small in YFe₂, and in 29 crystals whose d ln m/d ln V was 1 or more, another meta-GGA found no magnetic order in half, and typically differed by a factor of two in the rest."}, "notes": ["The values leave out spin–orbit coupling.", "The remaining notes are on the crystal's structure and ground state.", "r²SCAN can give a metal moments that are too large, or that the real one lacks, and can choose the wrong order."], "structure": {"cell": {"a": 3.946, "c": 11.839}, "sites": [["Mn", "2g", 0, 0, 0.3359], ["Pt", "1c", 0.5, 0.5, 0], ["Pt", "2e", 0, 0.5, 0.5], ["Pt", "2h", 0.5, 0.5, 0.3365], ["Pt", "4i", 0, 0.5, 0.1741], ["In", "1a", 0, 0, 0]], "relaxed_in": "r²SCAN", "starting_structure": "a calculated one from the Alexandria database"}, "values": {"log_moment_slope_with_log_volume": 0.51, "hydrostatic_bulk_modulus_GPa": 223}, "ground_state": {"method": "r²SCAN", "program": "dft", "energy_above_hull_meV_per_atom": 4, "magnetic_order": "ferromagnetic"}, "notes_on_the_results": {"notes": ["With 2% less and more volume (steps of 0.02 in ln V), and the shape and atoms relaxed, in the same magnetic order, the pressure changes by +4.69 and −4.22 GPa, which is a bulk modulus of 223 GPa. Each 1% of volume changes a by 0.33% and c by 0.33%.", "The integral of the spin density's size, which is 0.85 μB per atom, changes by −1.00% when squeezed and by +1.02% when stretched, so d ln m/d ln V is 0.51. The net moment changes by −0.098 and +0.102 μB per formula unit."]}, "run_times": {"this_property": ["r²SCAN relaxation in a fixed cell, 5 runs (12 atoms, 486 k-points, spin-polarised): from 13 s (1 step) to 47 s (2 steps) on 16 vCPUs, summing to 2.7 min."]}}